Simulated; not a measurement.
{"formula": "MgMnSe2", "space_group": "R3m", "property": "electric field gradients and quadrupole couplings", "method": {"name": "r²SCAN+rVV10", "program": "dft", "known_error": "In our tests on 74 crystals, none a known magnet or with a U, 83 quadrupole couplings lay typically 10% from the measured ones, but small ones can be far off, and in four salts with nearly degenerate d orbitals Fe's Mössbauer splittings were mostly 1.6 to 3 times too large."}, "notes": ["The gradients are for atoms at rest. Vzz is the tensor's principal value of largest size. A coupling is the size of eQVzz/h, for the isotope's tabulated quadrupole moment Q (Stone, IAEA, INDC(NDS)-0833, 2021). A site's number counts its element's sites in the structure's order.", "The gradients are those of the magnetic state, whose order, uneven filling of the orbitals or slight distortion can give a site a gradient or an asymmetry that the structure's symmetry forbids. Where it makes a site's atoms differ, the largest is given. An NQR line leaves out the hyperfine field of that order, which would split it.", "The remaining notes are on the crystal's structure and ground state.", "Without a U, the gap in r²SCAN+rVV10 of a compound with moments on an open d shell can be several times too narrow.", "r²SCAN+rVV10 can choose the wrong magnetic order, or give one to a crystal that really has none."], "caution": "The crystal's structure or ground state is in some doubt; see the notes after the results.", "structure": {"cell": {"a": 4.156, "c": 20.371}, "sites": [["Mg", "3a", 0, 0, 0], ["Mn", "3a", 0, 0, 0.5], ["Se", "3a", 0, 0, 0.1263], ["Se", "3a", 0, 0, 0.6242]], "relaxed_in": "r²SCAN+rVV10", "starting_structure": "a calculated one from the Alexandria database"}, "values": {"sites": {"Mg": {"Vzz_1e21_V_per_m2": 0.124, "asymmetry": 0.3, "isotope": "25Mg", "quadrupole_coupling_size_MHz": 0.599, "highest_NQR_line_MHz": 0.177}, "Mn": {"Vzz_1e21_V_per_m2": -0.28, "asymmetry": 0.4, "Vzz_axis": "at 34° to its shortest bond (to Se)", "isotope": "55Mn", "quadrupole_coupling_size_MHz": 2.2, "highest_NQR_line_MHz": 0.641}, "Se1": {"Vzz_1e21_V_per_m2": -2.28, "asymmetry": 0.14}, "Se2": {"Vzz_1e21_V_per_m2": 2.36, "asymmetry": 0.21}}}, "ground_state": {"method": "r²SCAN+rVV10", "program": "dft", "energy_above_hull_meV_per_atom": 33, "magnetic_order": "antiferromagnetic"}, "notes_on_the_results": {"notes": ["By Löwdin's projections, Mn's d orbitals hold 5.35 electrons, and dxy + dx²−y² − (dxz + dyz)/2 − dz² is −0.01, with z along the axis of Vzz. These counts move charge from anions to cations, so they compare only between sites with like neighbours, and to about 0.03 electron. A positive imbalance makes Vzz more positive, but uneven p orbitals, which aren't counted, often outweigh it.", "The remaining notes are on the crystal's structure and ground state.", "A non-collinear magnetic order, of which none was calculated, is likely to be lower.", "In its magnetic order, a distortion strains the crystal by up to 0.4%, which is averaged out in the structure that is given."]}, "run_times": {"this_property": ["r²SCAN+rVV10 single point with electric field gradients (8 atoms, 192 k-points, spin-polarised): 20 s on 16 vCPUs (AMD EPYC).", "r²SCAN+rVV10 single point (8 atoms, 192 k-points, spin-polarised): 24 s on 16 vCPUs (AMD EPYC).", "Together these used 12 vCPU-minutes."]}}